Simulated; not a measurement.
{"formula": "Na2MnOsO6", "space_group": "I4/m", "property": "relaxed structure and formation energy", "method": {"name": "r²SCAN+U (U = 1.7 eV on Mn)", "program": "dft", "known_error": "On oxides and halides with a U in our tests, it missed measured formation enthalpies by 0.03 eV per atom and volumes by 1% on average. Its competing phases and elements may have used any of our builds. Put on one zero, their energies agreed within 0.13 meV per atom in nine of ten, but about one magnetic run in fifty ended in another state."}, "notes": ["A learned potential took the relaxation's first steps, and DFT finished it. No distortion of lower symmetry was looked for, except any that an order of spins or orbitals brings, so the crystal may be unstable against one.", "The values with spin–orbit coupling rest on a further run, with no atom moved and the spins started along c. All the others leave it out.", "The hull is built from a list of measured and predicted phases of these elements, in the same method. Most of those were relaxed by a learned potential and then loosely by DFT, which in a few left the potential's cell as it was.", "The energies of the metals with a U, and of O₂, F₂ and Cl₂, each have a shift that is fitted to measured formation enthalpies.", "The states at the Fermi level are averaged over about 0.1 eV.", "A label such as O1 counts that element's sites, in the structure's order.", "The formation energy is relative to bcc Na, Mn's fitted energy, hcp Os and O₂'s fitted energy.", "r²SCAN+U can choose the wrong magnetic order, or give one to a crystal that really has none."], "caution": "Some of these results are doubtful; see the notes after them.", "structure": {"cell": {"a": 5.202, "c": 8.065}, "sites": [["Na", "4d", 0, 0.5, 0.25], ["Mn", "2a", 0, 0, 0], ["Os", "2b", 0, 0, 0.5], ["O", "4e", 0, 0, 0.2704], ["O", "8h", 0.1895, 0.3147, 0]], "relaxed_in": "r²SCAN+U (U = 1.7 eV on Mn)", "before_relaxation": {"source": "a calculated one from the Open Quantum Materials Database", "space_group": "I4/m", "cell": {"a": 5.232, "c": 8.059}, "sites": [["Na", "4d", 0, 0.5, 0.25], ["Mn", "2a", 0, 0, 0], ["Os", "2b", 0, 0, 0.5], ["O", "4e", 0, 0, 0.2679], ["O", "8h", 0.1857, 0.3195, 0]]}}, "values": {"formation_energy_eV_per_atom": -1.652, "energy_above_hull_meV_per_atom": 52, "band_gap_eV": 0.0, "states_at_fermi_level_per_eV_per_atom": 0.25, "unenhanced_sommerfeld_coefficient_mJ_per_K2_per_mol_of_atoms": 0.59, "density_g_per_cm3": 5.89, "volume_Å3_per_atom": 10.91, "magnetic_order": "ferromagnetic", "kind_of_order_is_decided_in_this_method": true, "net_moment_μB_per_formula_unit": 3.47, "formation_energy_with_spin_orbit_eV_per_atom": -1.655, "band_gap_with_spin_orbit_eV": 0.0, "states_at_fermi_level_with_spin_orbit_per_eV_per_atom": 0.29, "dimensions_of_bonding": 3, "is_polar": false, "nearest_neighbours_Å": {"Os–O": 1.85, "Mn–O": 1.91, "Na–O": 2.44}, "neighbours": {"Na": "12 O (4 at 2.44, 4 at 2.61 and 4 at 3.06 Å) [distorted NaO₁₂ cuboctahedron]", "Mn": "6 O (4 at 1.91 and 2 at 2.18 Å) [MnO₆ octahedron, uneven bonds]", "Os": "6 O (2 at 1.85 and 4 at 1.88 Å) [OsO₆ octahedron]", "O1": "1 Os at 1.85 Å, 1 Mn at 2.18 Å (Os–O–Mn 180°) and 4 Na at 2.61 Å", "O2": "1 Os at 1.88 Å, 1 Mn at 1.91 Å (Os–O–Mn 152°) and 4 Na (2 at 2.44 and 2 at 3.06 Å)"}, "shortest_distances_of_other_pairs_Å": {"Na–Mn": 3.29, "Na–Os": 3.29, "Na–Na": 3.68, "Mn–Os": 3.68}, "lowest_mixture_of_other_formulas": [{"formula": "Na2Mn3O7", "space_group": "P-1", "share_of_atoms": 0.4, "formation_energy_eV_per_atom": -1.953, "structure_is_from": "the Materials Project"}, {"formula": "Na2Os2O7", "space_group": "Imma", "share_of_atoms": 0.367, "formation_energy_eV_per_atom": -1.492, "structure_is_from": "Alexandria"}, {"formula": "Na2OsO4", "space_group": "Pba2", "share_of_atoms": 0.233, "formation_energy_eV_per_atom": -1.614, "structure_is_by_analogy": true}], "energy_above_that_mixture_meV_per_atom": 52}, "notes_on_the_results": {"notes": ["Through its 12 O, Na shares faces with 6 Na, 4 Mn and 4 Os, and corners with 12 Na. Through its 6 O, Mn shares faces with 8 Na, and corners with 6 Os. Through its 6 O, Os shares faces with 8 Na, and corners with 6 Mn.", "Another structure of this formula, one from OQMD in space group P2_1/c, lies 1 meV per atom below the crystal, which counts as a tie, and its volume is about 5% smaller.", "Occupations of the d shells' natural orbitals, out of 1 for each spin, with U = 1.7 eV on Mn: Mn, majority 0.99, 0.98 × 2, 0.96, 0.48 and minority 0.24, 0.13, 0.11, 0.09 × 2.", "The electrons with a U may settle in several states, and this is the lowest that a search found in this cell.", "Its electrons could fill whole bands, but these overlap the next by at least 1.43 eV.", "The crystal comes out as a metal with its U, which suits insulators: a U favours moments, and an order of charges or orbitals that would open a gap can be missed."]}, "run_times": {"relaxation_and_ground_state": ["The learned potential PET-OMat, first guess at the structure, which DFT may not use (10 atoms): 10 s on 4 vCPUs (Intel Xeon).", "r²SCAN+U single point, 12 runs (10 atoms, spin-polarised): from 9 s (4×4×4 k-mesh, light settings) to 29 s (6×6×6 k-mesh, light settings) on 4 vCPUs, summing to 3.7 min.", "r²SCAN+U single point, 9 runs (spin-polarised): from 8 s (20 atoms, 128 k-points, light settings) to 59 s (20 atoms, 432 k-points) on 16 vCPUs, summing to 3.4 min.", "r²SCAN+U search for the lowest filling of the orbitals, 2 runs (10 atoms, 3×3×3 k-mesh, spin-polarised, light settings): 6 to 10 s each on 4 vCPUs.", "r²SCAN+U relaxation, 3 runs (spin-polarised): from 14 s (10 atoms, 300 k-points, 11 steps) to 45 s (20 atoms, 432 k-points, 5 steps) on 16 vCPUs, summing to 88 s.", "r²SCAN+U single point with band energies (10 atoms, 864 k-points, bands at 289 k-points, spin-polarised): 28 s on 16 vCPUs (Intel Xeon).", "r²SCAN+U single point with density of states (10 atoms, 6×6×6 k-mesh, 12×12×12 k-mesh for the density of states, spin-polarised): 14 s on 16 vCPUs (Intel Xeon).", "r²SCAN+U+SOC single point with density of states (10 atoms, 6×6×6 k-mesh, 12×12×12 k-mesh for the density of states): 39 s on 16 vCPUs (Intel Xeon).", "Together these used 1.9 vCPU-hours."]}}